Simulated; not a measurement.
{"formula": "BaZr3O4F6", "space_group": "Fm-3m", "property": "large polarons", "method": {"name": "r²SCAN, by Fröhlich's model and Feynman's solution of it, from the band masses, the Born charges and the vibrations at Γ", "program": "dft", "known_error": "In our tests on six simple semiconductors and halides, the electrons' coupling lay within 20% of the value that follows from measurements in five (listed by Devreese, arXiv:cond-mat/0004497) and was half of it in CuCl (whose measured phonon we took from memory), and holes, edges of d or f bands and compounds of Pb, Bi or Po weren't tested."}, "notes": ["Masses are in electron masses, at the polar phonons' energy from each band edge, and α is the Fröhlich coupling. The model leaves out short-range forces, which can trap a carrier whatever its α.", "The remaining notes are on the crystal's structure and ground state.", "The gap in r²SCAN is typically 20 to 30% too narrow, by our tests."], "values": {"electron_frohlich_coupling": 7.67, "electron_polaron_binding_meV": null, "electron_polaron_mass_m_e": null, "hole_frohlich_coupling": 18.4, "hole_polaron_binding_meV": null, "hole_polaron_mass_m_e": null, "mean_longitudinal_polar_phonon_meV": 65}, "structure": {"cell": {"a": 11.033}, "sites": [["Ba", "8c", 0.25, 0.25, 0.25], ["Zr", "24e", 0.2791, 0, 0], ["O", "32f", 0.3864, 0.3864, 0.3864], ["F", "48h", 0, 0.1645, 0.1645]], "relaxed_in": "r²SCAN", "starting_structure": "a guess, made by putting other elements into another crystal's structure, and relaxing or resizing it with learned potentials"}, "ground_state": {"method": "r²SCAN", "program": "dft", "energy_above_hull_meV_per_atom": 0, "magnetic_order": "none"}, "notes_on_the_results": {"notes": ["ε∞ is 3.54 and ε₀ is 15.7, and 1/ε∞ − 1/ε₀, as a mean over directions, is 0.219. The longitudinal polar modes that screen most lie between 31 and 82 meV.", "Electrons, at Γ: the conductivity mass is 6.1, and α uses ⟨√m⟩² = 5.7, over 2 bands. Summed over the polar modes, α is 7.67, and with a mean phonon of 65 meV the length √(ħ/2mω) is 3.2 Å. The polaron is bound by 594 meV, and its mass is 150. The bands' mixing, which is left out, would make the polaron heavier. By direction and band, the masses run from about 3.1 to 14 or more, so one mass stands for them only roughly. The polaron's binding and mass count as no value, since so strongly coupled a carrier may well trap itself and hop, which a large polaron's model doesn't describe. Many carriers would lie further from the edge than the band was followed, so the conductivity mass and the polaron's mass are rough.", "Holes, at X: the conductivity mass is 34, and α uses ⟨√m⟩² = 33. Summed over the polar modes, α is 18.39, and with a mean phonon of 65 meV the length √(ħ/2mω) is 1.3 Å. The polaron is bound by 2520 meV, and its mass is 150000. With the band's anisotropy, the coupling adds to the polaron's mass, to first order, as α = 31.19 would in a round band. By direction and band, the masses run from about 8.8 to 250 or more, so one mass stands for them only roughly. The polaron's binding and mass count as no value, since so strongly coupled a carrier may well trap itself and hop, which a large polaron's model doesn't describe. Many carriers would lie further from the edge than the band was followed, so the conductivity mass and the polaron's mass are rough.", "Each band within 0.12 eV of an edge is calculated out to 0.4 Å⁻¹ from it, and interpolated smoothly between the calculated directions. The conductivity mass is from the carriers' mean squared speed in those bands, by Boltzmann's weights. Their kT is set to two fifths of the phonons' energy, so that a parabolic band's current would be carried at that energy.", "For the coupling and the range of masses, a band is taken as a parabola in each direction, which understates α and the polaron's mass where it flattens further out. Where it doesn't reach the phonons' energy, the parabola is fitted where it comes nearest to that, and is rough. In the coupling, a split-off band counts by its Boltzmann factor at 300 K, or is left out if it's over 0.04 eV away and flat in some direction. A polaron's mass is the conductivity mass times the factor that Feynman's whole solution gives for the ellipsoid that best fits its band."]}, "run_times": {"this_property": ["r²SCAN DFPT Γ-point phonons, permittivity and Born charges with their ground state (28 atoms, 3×3×3 k-mesh, further k-points of its own for the field's response): 51 s on 16 vCPUs (AMD EPYC).", "r²SCAN single point with band energies, 2 runs (28 atoms, 3×3×3 k-mesh): 15 s (bands at 49 k-points) and 15 s (bands at 56 k-points) on 16 vCPUs (Intel Xeon).", "Together these used 22 vCPU-minutes."]}}